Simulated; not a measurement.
{"formula": "Nb", "space_group": "P6/mmm", "property": "relaxed structure and formation energy", "method": {"name": "r²SCAN", "program": "dft", "known_error": "On elements in our tests, it missed measured volumes by 1.5% on average. Its competing phases and elements may have used any of our builds. Put on one zero, their energies agreed within 0.13 meV per atom in nine of ten, but about one magnetic run in fifty ended in another state."}, "notes": ["A learned potential took the relaxation's first steps, and DFT finished it. No distortion of lower symmetry was looked for, except any that an order of spins or orbitals brings, so the crystal may be unstable against one.", "The hull is built from a list of measured and predicted phases of these elements, in the same method. Most of those were relaxed by a learned potential and then loosely by DFT, which in a few left the potential's cell as it was.", "In our tests the cohesive energies of 22 transition metals missed by 0.4 eV per atom on average, and a compound carries its elements' errors in proportion.", "The states at the Fermi level are averaged over about 0.1 eV.", "A label such as Nb1 counts that element's sites, in the structure's order.", "The formation energy is relative to bcc Nb."], "structure": {"cell": {"a": 4.886, "c": 2.664}, "sites": [["Nb", "1a", 0, 0, 0], ["Nb", "2d", "1/3", "2/3", 0.5]], "relaxed_in": "r²SCAN", "before_relaxation": {"source": "a calculated one from the Alexandria database", "space_group": "P6/mmm", "cell": {"a": 4.888, "c": 2.687}, "sites": [["Nb", "1a", 0, 0, 0], ["Nb", "2d", "1/3", "2/3", 0.5]]}}, "values": {"formation_energy_eV_per_atom": 0.189, "energy_above_hull_meV_per_atom": 189, "cohesive_energy_eV_per_atom": 6.24, "band_gap_eV": 0.0, "states_at_fermi_level_per_eV_per_atom": 0.9, "unenhanced_sommerfeld_coefficient_mJ_per_K2_per_mol_of_atoms": 2.13, "density_g_per_cm3": 8.4, "volume_Å3_per_atom": 18.36, "magnetic_order": "none", "dimensions_of_bonding": 3, "is_polar": false, "nearest_neighbours_Å": {"Nb–Nb": 2.66}, "neighbours": {"Nb1": "14 Nb (2 at 2.66 and 12 at 3.12 Å, the nearest two 180° apart)", "Nb2": "11 Nb (2 at 2.66, 3 at 2.82 and 6 at 3.12 Å)"}}, "measured": ["Measured on Nb (Im-3m): Sommerfeld coefficient 7.8 mJ/(K²·mol of atoms) (normal state, critically selected value, low-temperature calorimetry).", "Measured on Nb (Im-3m): Sommerfeld coefficient 7.8 mJ/(K²·mol of atoms) (normal state, low-temperature specific heat).", "Measured on Nb (Im-3m): Sommerfeld coefficient 7.81 mJ/(K²·mol of atoms).", "Measured on Nb (phase not stated): band gap 0 eV (a metal, no gap).", "Measured on Nb (Im-3m): cohesive energy 175 kcal/mol (298 K).", "Measured on Nb (Im-3m): cohesive energy 7.71 eV per atom.", "Measured on Nb (Im-3m): cohesive energy 733 kJ/mol, or 7.597 eV per atom (sublimation enthalpy to atoms).", "Measured on Nb (Im-3m): density 8.6 g/cm³ (fibre).", "Measured on Nb (Im-3m): density 8.57 g/cm³ (at STP).", "Measured on Nb (cubic, Im-3m): density 8.57 g/cm³ (298 K).", "Measured on Nb (Im-3m): volume 18.56 Å³/atom (diffraction)."], "notes_on_the_results": {"notes": ["Another structure of this formula, a measured one (COD 9008546) in space group Im-3m, lies 189 meV per atom below the crystal. That structure has a formation energy of 0.000 eV per atom and 18.0 Å³ per atom, and is listed with 1 atom in its primitive cell. On its own mesh of k-points, that structure's gap is zero in r²SCAN.", "No lower state came from starting with parallel spins."]}, "run_times": {"relaxation_and_ground_state": ["The learned potential PET-MAD, first guess at the structure, which DFT may not use (3 atoms): 11 s on 4 vCPUs (Intel Xeon).", "r²SCAN single point, 3 runs (3 atoms): from 5 s (637 k-points, spin-polarised, light settings) to 9 s (225 k-points, spin-polarised) on 4 vCPUs (Intel Xeon), summing to 19 s.", "r²SCAN relaxation (3 atoms, 896 k-points, 6 steps): 11 s on 4 vCPUs (Intel Xeon).", "r²SCAN relaxation (3 atoms, 4,900 k-points, 5 steps): 4 s on 16 vCPUs (AMD EPYC).", "r²SCAN single point with band energies (3 atoms, 960 k-points, bands at 330 k-points): 8 s on 4 vCPUs (Intel Xeon).", "Together these used 4.3 vCPU-minutes."]}}